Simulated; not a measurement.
{"formula": "Y2BiSbO8", "space_group": "Cmmm", "property": "band gap", "method": {"name": "HSE06, without phonons or spin–orbit coupling, but for the values that name the coupling", "program": "dft", "known_error": "In our tests on 31 oxides and halides of Zn, Cd, Ga, In, Ge, Sn or Sb, HSE06's gap was nearly always narrower than the measured one, by 0.55 eV on average."}, "notes": ["The change that spin–orbit coupling makes to the gap is from HSE06 made self-consistent with it."], "values": {"band_gap_eV": 1.94, "gap_type": "direct", "valence_top_at": "Γ", "conduction_bottom_at": "Γ", "least_direct_gap_eV": 1.94, "band_gap_with_spin_orbit_eV": 1.98, "least_direct_gap_with_spin_orbit_eV": 1.98}, "structure": {"cell": {"a": 6.912, "b": 7.223, "c": 6.652}, "sites": [["Y", "4k", 0, 0, 0.2558], ["Bi", "2b", 0.5, 0, 0], ["Sb", "2c", 0.5, 0, 0.5], ["O", "4g", 0.206, 0, 0], ["O", "4h", 0.2182, 0, 0.5], ["O", "8n", 0, 0.3181, 0.2629]], "relaxed_in": "r²SCAN", "starting_structure": "a calculated one from the Alexandria database"}, "ground_state": {"method": "r²SCAN", "program": "dft", "energy_above_hull_meV_per_atom": 83, "band_gap_eV": 0.92, "band_gap_with_spin_orbit_eV": 0.95, "magnetic_order": "none"}, "notes_on_the_results": {"notes": ["The coupling changes the ground state's gap by at most a third, and on average narrows its direct gaps by under a third of the least one, so the bands are taken not to be inverted by it."]}, "run_times": {"this_property": ["HSE06 single point with band energies (12 atoms, 108 k-points, bands at 3 k-points): 23 s on 16 vCPUs (AMD EPYC).", "HSE06+SOC single point (12 atoms, 108 k-points): 1.8 min on 16 vCPUs (AMD EPYC).", "Together these used 35 vCPU-minutes."]}}